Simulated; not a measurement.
{"title": "A matched pair for the selective deposition of HfO₂: HfCl₄, with SiMe₂(C₂H₄CF₃)(NMe₂) as the inhibitor, on W(110) and on SiO₂", "precursor": "HfCl₄ [hafnium tetrachloride]", "inhibitor": "SiMe₂(C₂H₄CF₃)(NMe₂) [(dimethylamino)dimethyl(3,3,3-trifluoropropyl)silane]", "series": ["Selective deposition: HfCl₄ [hafnium tetrachloride], after each inhibitor, on two surfaces. The first is bare W(110), and the second is amorphous SiO₂ with 4.1 OH per nm²"], "method": "Plane-wave PAW DFT, on periodic slabs. Learned potentials quenched any glass and proposed the poses and paths, and r²SCAN+rVV10 refined the lowest, so it gives the structures, bond lengths and charges. The other functionals' energies are single points on those structures, with hybrids only where the slab has a gap. A lower pose or path may exist, and only a few sorts of first reaction were searched. On a layer those were up to three sorts at what is left of the surface, and one attack on the inhibitor.", "known_errors": "Such calculations failed our test of whether they predict a measured selectivity. A kinetic rule, which we fixed beforehand, turned their energies into a call of growth on one surface, on the other, or with no selectivity. It was right for 22 of 50 published cases (44%), where always saying “no selectivity” is right for 25. Of the 25 selective cases it got 6 and had 3 backwards, and it called 9 of the other 25 selective. Where all the functionals agreed it was right for 19 of 38. On 24 further cases it got 11, as does that same guess. This tests the slabs, the energies and that rule together, and says nothing of any one energy's accuracy. The simpler comparisons of rates that are given here weren't tested themselves, and neither they nor the methods' agreement should be read as a forecast of whether or where a film grows. Each surface is one small, ideal patch, which is taken to stay as it is. A rate is that of the most reactive site that was found, however scarce, so a face with few such sites can seem as reactive as one with many. Steps, grain boundaries, dirt, later reactions, the precursor's decomposition in the gas and the growth of nuclei are left out, so a ratio of first steps' rates isn't a film's selectivity. This method's transition states missed our check against measurements: r²SCAN+rVV10 put 18 of 19, mostly of small molecules on silicon and metals, lower against the gas than experiments do, and was off by 0.38 eV on average (76% of their mean size, or 3.7 decades in a rate at 250 °C), and rev-vdW-DF2 by 0.30 eV (59%). A second check judged r²SCAN+rVV10's mean errors by pass marks that we fixed beforehand. Its measurements are mostly of small molecules, and its desorptions mostly of weakly bound ones, near 200 K. The 55 free-energy barriers to desorption from metals were 22% off, mostly too high, which passes, but is no better than guessing one value for all (rev-vdW-DF2 was 30% off, mostly too low, and misses). Without Au and Ag r²SCAN+rVV10's error is 32%, which would miss. The 31 on bare oxides and graphite were 18% off, which passes (rev-vdW-DF2 was 29% off, and misses). The 20 prefactors of desorption were 1.5 decades off, mostly too high, which only just passes, but is no better than guessing one value for all. The 16 free-energy barriers to a first reaction on metals were 26% off, mostly too low, which misses (rev-vdW-DF2 was 26% off, mostly too low, and misses). The 14 free-energy barriers to a layer's decomposition on metals were 51% off, mostly too high, which misses, and is no better than guessing one value for all (rev-vdW-DF2 was 50% off, and misses). The worst was four times too high, in a perfect layer that left its fragments no free site, and 3 more layers gave no value. The 10 chances that a precursor reacts at a collision were 4.2 decades off, too high in 8, which misses, and is no better than guessing one value for all (rev-vdW-DF2 was 4.0 decades off, too high in 8, and misses). About half of those references are our estimates from the dose that saturates a face, whereas the calculation is for its best site. The 12 chances that H₂ or CH₄ reacts at a collision with a metal were 1.6 decades off, too high in 12, which passes (rev-vdW-DF2 was 1.0 decades off, too high in 10, and passes). The 43 full layers' densities were 27% off, which misses. On metals the outcome was right for 42 of 43 molecules that react on heating, and 18 of 27 that leave whole, which misses. Another 5 of its slowest cases hadn't ended. No rate was checked for a precursor of Mo, Ru or Hf, on a native oxide, or for any precursor on a layer. The SiO₂ slab isn't in its lowest form. The values here count from the slab as it was prepared, unless they say otherwise.", "definitions": "Energies are electronic ones, in eV, with no zero-point term. A binding energy, a top and a reaction energy count from the surface and the molecule apart, and are negative where they lie lower. A reaction's top is its highest saddle, or what stands in for one, and its products may lie higher still. Its barrier is that top above the whole molecule's bound state, as it's given. No barrier was searched between that state and the gas or a path's start, so the desorption barrier is taken as the binding's size. A reaction's values are those of the site where its path was followed, and its product may lie lower at another. A table of the fastest reaction's rates takes each method's own fastest at each temperature. But on a layer each reaction's way in from the gas was followed too, and gives the top where it's the harder step. A layer's loss counts from the intact layer, with any co-reactant apart. It's that of one of the better-held molecules, so a weaker one may go sooner, and the last ones later. A method that has no value for it is given r²SCAN+rVV10's in the fates. Those and the uptakes are a freshly dosed layer's, before any co-reactant. A star marks what is bound to the surface, and ·H a molecule or ligand that has taken up a hydrogen.", "rates": {"about": "Rates are by transition-state theory, from each named method's energies on r²SCAN+rVV10's structures, with a value for each temperature. The spread is the range of the methods' logarithms. rev-vdW-DF2 and optB88-vdW are close kin, so their agreement shows little. Gases are ideal, with their translation, rigid rotation, symmetry number and spin. Calculated vibrations are r²SCAN+rVV10's harmonic ones, of the whole molecule and of the surface's light atoms that it engages. A small imaginary one counts as real, and any under 50 cm⁻¹ is raised to that. Vibrations from the clean face are r²SCAN+rVV10's harmonic ones for the same sort of state without the inhibitor, so they leave out any entropy that crowding takes. Estimated vibrations come from a rule of ours, which turns a gas's rigid motions into soft vibrations and is fitted to calculated ones, so their prefactors are only typical ones. On 919 calculated states, most of them outside that fit, it misses the free energy's thermal part by 12% on average (about 13-fold in a rate at 280 °C), and by far more with bulky ligands, so it's shifted to match a like calculated state where there is one. Every site is taken to cover 0.2 nm², to match the calculated one, to ignore its neighbours and to trap each molecule that strikes it while it's empty. Desorption follows from that by detailed balance. “At once” marks a constant over kT/h, about 10¹³ s⁻¹, where this theory fails and no spread is given. A reaction's rate is how fast an unreacted site is converted for good, if that were its only reaction. A product can fall back until its by-product leaves, or until a further step uses it up, which is assumed to take a second. Only the time that a site spends unreacted is counted, so a rate can exceed that step's. A reaction with no barrier, whose product lies below the bound molecule, is taken straight from the gas, with no wait as that molecule, so its rate is an upper limit. A layer's group that leaves as a molecule counts as lost only once it's in the gas. An H atom that splits off an arriving molecule on a metal is assumed not to return. The rate includes the wait for a molecule, so it can't exceed the collisions, and methods that all reach that limit may still differ on the barrier. Tunnelling, other conformers and a weakly bound molecule's free gliding are left out, so the spread isn't the whole error. These are single steps on an ideal face, and not rates of growth.", "celsius": [150, 250, 350], "pressures_Pa": {"precursor": 10, "inhibitor": 100}}, "surfaces": {"W(110)": {"is": "bare W(110)", "work_function_eV": {"r²SCAN+rVV10": 4.99}}, "SiO₂": {"is": "amorphous SiO₂ with 4.1 OH per nm²", "note": "This is one patch of 1.5 nm² of one glass, whose sites differ from each other and from other patches'. It has strained small rings, and hollows about 5 Å deep.", "slab's_band_edges_from_the_vacuum_eV": {"r²SCAN+rVV10": {"highest_filled": -8.15, "lowest_empty": -1.93}, "HSE06-D3(BJ)": {"highest_filled": -9.09, "lowest_empty": -1.75}}}}, "precursor_on_the_clean_surfaces": {"W(110)": {"cell": "1.13 nm², 64 atoms before the gas, 3×3 k-points and 510 eV", "whole_molecule": {"held_by": "4 bonds between its Hf and the face's W and 3 bonds between its Cl and the face's W", "shortest_distances_Å": {"its Hf to the face's W": 2.76, "its Cl to the face's W": 2.51}, "its_most_stretched_bond": "Hf–Cl, by 10%", "bader_charge_of_the_bound_molecule_e": -0.65, "binding_energy_eV": {"r²SCAN+rVV10": -3.09, "rev-vdW-DF2": -2.74, "optB88-vdW": -2.7, "spread": "0.39 eV (13%)"}, "vibrations": "calculated", "desorption": {"log10_prefactor_per_second_at_250_C": 17.4, "log10_rate_constant_per_second": {"r²SCAN+rVV10": [-18.1, -11.3, -6.7], "rev-vdW-DF2": [-14.0, -8.0, -3.9], "optB88-vdW": [-13.5, -7.6, -3.6], "spread": [4.6, 3.7, 3.1]}}}, "fastest_reaction_by_r²SCAN+rVV10_at_250_C": {"equation": "HfCl₄ → HfCl₃* + Cl*", "doubts": ["Some of these results are doubtful; see the notes after them."], "sort": "scission of its Hf–Cl bond", "lengths_at_its_top_Å": {"Hf–Cl, parting": 3.27}, "bader_charge_of_the_gas's_atoms_at_its_end_e": -1.16, "barrier_eV": {"r²SCAN+rVV10": 0.07, "rev-vdW-DF2": 0.12, "optB88-vdW": 0.26, "spread": "0.19 eV"}, "top_eV": {"r²SCAN+rVV10": -3.02, "rev-vdW-DF2": -2.62, "optB88-vdW": -2.44, "spread": "0.58 eV (19%)"}, "reaction_energy_eV": {"rev-vdW-DF2": -2.66, "optB88-vdW": -2.48}, "vibrations": "calculated", "log10_prefactor_per_second_at_250_C": 12.2, "notes_on_the_results": {"doubts": ["By r²SCAN+rVV10 at 250 °C its product mostly falls back, so its rate rests on the assumed further step, and would be higher if that is quicker, as when its parts move apart on the metal or one of them desorbs."]}}, "log10_rate_of_the_fastest_reaction_per_site_per_second": {"r²SCAN+rVV10": [-0.8, -0.7, -0.6], "rev-vdW-DF2": [-1.3, -1.1, -1.0], "optB88-vdW": [-3.1, -2.6, -2.2], "spread": [2.3, 1.9, 1.6]}}, "SiO₂": {"cell": "1.45 nm², 101 atoms before the gas, 1×1 k-points and 540 eV", "whole_molecule": {"held_by": "2 bonds between its Hf and the face's O and 2 hydrogen bonds between its Cl and the face's H", "shortest_distances_Å": {"its Hf to the face's O": 2.32, "its Cl to the face's H": 2.36}, "its_most_stretched_bond": "Hf–Cl, by 6%", "bader_charge_of_the_bound_molecule_e": -0.04, "binding_energy_eV": {"r²SCAN+rVV10": -1.32, "rev-vdW-DF2": -1.03, "optB88-vdW": -1.28, "HSE06-D3(BJ)": -1.36, "ωB97M-V": -1.44, "spread": "0.41 eV (31%)"}, "vibrations": "calculated", "desorption": {"log10_prefactor_per_second_at_250_C": 17.4, "log10_rate_constant_per_second": {"r²SCAN+rVV10": [3.0, 5.7, 7.6], "rev-vdW-DF2": [6.4, 8.5, 9.9], "optB88-vdW": [3.5, 6.2, 8.0], "HSE06-D3(BJ)": [2.5, 5.4, 7.3], "ωB97M-V": [1.6, 4.6, 6.7], "spread": [4.8, 3.9, 3.2]}}}, "fastest_reaction_by_r²SCAN+rVV10_at_250_C": {"equation": "O–H* + HfCl₄ → O–HfCl₃* + HCl", "sort": "exchange of its Cl with the face's O–H", "lengths_at_its_top_Å": {"O–H, parting": 1.39, "H–Cl, forming": 1.43, "Hf–O, forming": 2.1}, "barrier_eV": {"r²SCAN+rVV10": 0.59, "rev-vdW-DF2": 0.57, "optB88-vdW": 0.59, "HSE06-D3(BJ)": 0.63, "ωB97M-V": 0.72, "spread": "0.15 eV (25%)"}, "top_eV": {"r²SCAN+rVV10": -0.73, "rev-vdW-DF2": -0.47, "optB88-vdW": -0.69, "HSE06-D3(BJ)": -0.73, "ωB97M-V": -0.72, "spread": "0.26 eV (36%)"}, "reaction_energy_with_the_by_product_in_the_gas_eV": {"r²SCAN+rVV10": -0.56, "rev-vdW-DF2": -0.43, "optB88-vdW": -0.59, "HSE06-D3(BJ)": -0.66, "ωB97M-V": -0.67, "spread": "0.24 eV (43%)"}, "desorption_barrier_of_the_by_product_eV": {"r²SCAN+rVV10": 0.5, "rev-vdW-DF2": 0.4, "optB88-vdW": 0.49, "HSE06-D3(BJ)": 0.43, "ωB97M-V": 0.49, "spread": "0.10 eV (20%)"}, "vibrations": "calculated", "log10_prefactor_per_second_at_250_C": 12.5}, "log10_rate_of_the_fastest_reaction_per_site_per_second": {"r²SCAN+rVV10": [4.2, 4.1, 4.0], "rev-vdW-DF2": [4.1, 3.7, 3.1], "optB88-vdW": [4.2, 4.1, 4.0], "HSE06-D3(BJ)": [4.2, 4.1, 4.0], "ωB97M-V": [4.1, 4.1, 4.0], "spread": [0.1, 0.4, 0.9]}}}, "inhibitor_on_the_clean_surfaces": {"W(110)": {"cell": "1.13 nm², 64 atoms before the gas, 3×3 k-points and 570 eV", "whole_molecule": {"held_by": "1 bond between its N and the face's W", "shortest_distances_Å": {"its N to the face's W": 2.43}, "its_most_stretched_bond": "Si–N, by 6%", "bader_charge_of_the_bound_molecule_e": -0.14, "binding_energy_eV": {"r²SCAN+rVV10": -1.53, "rev-vdW-DF2": -1.21, "optB88-vdW": -1.3, "spread": "0.32 eV (21%)"}, "vibrations": "calculated", "desorption": {"log10_prefactor_per_second_at_250_C": 20.1, "log10_rate_constant_per_second": {"r²SCAN+rVV10": [2.3, 5.7, 8.0], "rev-vdW-DF2": [6.1, 8.8, 10.6], "optB88-vdW": [5.0, 7.9, 9.9], "spread": [3.8, 3.1, 2.6]}}}, "fastest_reaction_by_r²SCAN+rVV10_at_250_C": {"equation": "SiMe₂(C₂H₄CF₃)(NMe₂) → C₇H₁₅F₃NSi* + H*, by C–H scission", "doubts": ["Some of these results are doubtful; see the notes after them."], "sort": "scission of one of its C–H bonds", "lengths_at_its_top_Å": {"C–H, parting": 1.38}, "bader_charge_of_the_gas's_atoms_at_its_end_e": -1.13, "barrier_eV": {"r²SCAN+rVV10": 0.32, "rev-vdW-DF2": 0.34, "optB88-vdW": 0.43, "spread": "0.11 eV (34%)"}, "top_eV": {"r²SCAN+rVV10": -1.22, "rev-vdW-DF2": -0.87, "optB88-vdW": -0.87, "spread": "0.35 eV (29%)"}, "reaction_energy_eV": {"r²SCAN+rVV10": -2.58, "rev-vdW-DF2": -2.12, "optB88-vdW": -2.06, "spread": "0.52 eV (20%)"}, "vibrations": "calculated", "log10_prefactor_per_second_at_250_C": 12.3, "notes_on_the_results": {"doubts": ["Its reaction energy is that of a lower form of the product, to which no way was calculated."]}}, "log10_rate_of_the_fastest_reaction_per_site_per_second": {"r²SCAN+rVV10": [5.3, 5.2, 5.2], "rev-vdW-DF2": [5.3, 5.2, 4.8], "optB88-vdW": [5.3, 5.2, 4.8], "spread": [0.0, 0.0, 0.4]}, "other_reactions": [{"equation": "SiMe₂(C₂H₄CF₃)(NMe₂) → SiMe₂(C₂H₄CF₃)* + NMe₂*", "doubts": ["Some of these results are doubtful; see the notes after them."], "r²SCAN+rVV10": {"top_eV": -0.93, "reaction_energy_eV": -2.55}, "notes_on_the_results": {"doubts": ["Another proposed path, which might be lower, came to nothing in DFT.", "On its path the molecule comes near its periodic image, so the values include that contact.", "Its reaction energy is that of a lower form of the product, to which no way was calculated."]}}, {"equation": "SiMe₂(C₂H₄CF₃)(NMe₂) → SiC₆H₁₃NF₃* + CH₃*", "doubts": ["Some of these results are doubtful; see the notes after them."], "r²SCAN+rVV10": {"top_eV": -0.74, "reaction_energy_eV": -3.19}, "notes_on_the_results": {"doubts": ["Its reaction energy is that of a lower form of the product, to which no way was calculated."]}}]}, "SiO₂": {"cell": "1.45 nm², 101 atoms before the gas, 1×1 k-points and 570 eV", "whole_molecule": {"held_by": "1 hydrogen bond between its N and the face's H", "shortest_distances_Å": {"its N to the face's H": 1.52}, "its_most_stretched_bond": "Si–N, by 3%", "bader_charge_of_the_bound_molecule_e": 0.12, "binding_energy_eV": {"r²SCAN+rVV10": -1.16, "rev-vdW-DF2": -1.11, "optB88-vdW": -1.39, "HSE06-D3(BJ)": -1.23, "ωB97M-V": -1.12, "spread": "0.28 eV (24%)"}, "vibrations": "calculated", "desorption": {"log10_prefactor_per_second_at_250_C": 19.5, "log10_rate_constant_per_second": {"r²SCAN+rVV10": [6.6, 9.1, 10.8], "rev-vdW-DF2": [7.2, 9.6, 11.1], "optB88-vdW": [3.8, 6.9, 8.9], "HSE06-D3(BJ)": [5.8, 8.4, 10.2], "ωB97M-V": [7.1, 9.5, 11.1], "spread": [3.4, 2.7, 2.2]}}}, "fastest_reaction_by_r²SCAN+rVV10_at_250_C": {"equation": "O–H* + SiMe₂(C₂H₄CF₃)(NMe₂) → O–SiMe₂(C₂H₄CF₃)* + HNMe₂", "doubts": ["Some of these results are doubtful; see the notes after them."], "sort": "exchange of its NMe₂ with the face's O–H", "lengths_at_its_top_Å": {"O–H, parting": 2.17, "H–N, forming": 1.02, "Si–O, forming": 1.88}, "barrier_eV": {"r²SCAN+rVV10": 0.47, "rev-vdW-DF2": 0.6, "optB88-vdW": 0.58, "HSE06-D3(BJ)": 0.69, "ωB97M-V": 0.44, "spread": "0.25 eV (53%)"}, "top_eV": {"r²SCAN+rVV10": -0.69, "rev-vdW-DF2": -0.51, "optB88-vdW": -0.81, "HSE06-D3(BJ)": -0.54, "ωB97M-V": -0.67, "spread": "0.30 eV (43%)"}, "reaction_energy_with_the_by_product_in_the_gas_eV": {"r²SCAN+rVV10": -1.16, "rev-vdW-DF2": -1.03, "optB88-vdW": -1.25, "HSE06-D3(BJ)": -1.15, "ωB97M-V": -1.16, "spread": "0.22 eV (19%)"}, "desorption_barrier_of_the_by_product_eV": {"r²SCAN+rVV10": 0.45, "rev-vdW-DF2": 0.43, "optB88-vdW": 0.58, "HSE06-D3(BJ)": 0.48, "ωB97M-V": 0.48, "spread": "0.15 eV (33%)"}, "vibrations": "calculated", "log10_prefactor_per_second_at_250_C": 11.7, "notes_on_the_results": {"doubts": ["Its saddle is very loose, or another motion's."]}}, "log10_rate_of_the_fastest_reaction_per_site_per_second": {"r²SCAN+rVV10": [3.3, 2.1, 1.3], "rev-vdW-DF2": [1.2, 0.4, -0.1], "optB88-vdW": [3.4, 3.3, 2.4], "HSE06-D3(BJ)": [1.5, 0.8, 0.2], "ωB97M-V": [3.2, 2.0, 1.2], "spread": [2.2, 2.9, 2.5]}}}, "inhibitor_layers": {"W(110)": {"form": "a layer of SiC₆H₁₃NF₃ and CH₃ from SiMe₂(C₂H₄CF₃)(NMe₂), held by Si–W and N–W bonds (SiMe₂(C₂H₄CF₃)(NMe₂) → SiC₆H₁₃NF₃* + CH₃*)", "molecules_in_the_cell": 2, "molecules_per_nm2": 1.3, "height_Å": 6.5, "bonds_to_the_face_of_its_largest_fragment": {"Si–W": {"for_each_molecule": 2.5, "mean_Å": 2.72}, "N–W": {"for_each_molecule": 1.0, "mean_Å": 2.27}}, "share_of_the_face_hidden_from_above": 0.82, "widest_opening_from_above_Å": 2.2, "widest_opening_with_one_missing_Å": 6.1, "energy_of_adding_the_first_eV": {"r²SCAN+rVV10": -3.08, "rev-vdW-DF2": -2.64, "optB88-vdW": -2.53, "spread": "0.55 eV (18%)"}, "loss_by_heat": {"equation": "C₆H₁₃F₃NSi* → CH₃* + C₅H₁₀F₃NSi*", "doubts": ["Only the scission of one of each molecule's Si–C bonds was searched. Its other bonds may part far sooner.", "Some of these results are doubtful; see the notes after them."], "top_eV": {"r²SCAN+rVV10": 0.93, "rev-vdW-DF2": 0.88, "optB88-vdW": 0.89, "spread": "0.05 eV (5%)"}, "reaction_energy_eV": {"r²SCAN+rVV10": 0.66, "rev-vdW-DF2": 0.62, "optB88-vdW": 0.64, "spread": "0.04 eV (6%)"}, "vibrations": "calculated and estimated", "log10_rate_of_crossing_its_top_per_molecule_per_second": {"r²SCAN+rVV10": [2.2, 4.3, 5.7], "rev-vdW-DF2": [2.7, 4.7, 6.0], "optB88-vdW": [2.7, 4.6, 6.0], "spread": [0.5, 0.4, 0.3]}, "notes_on_the_results": {"doubts": ["By r²SCAN+rVV10 at 250 °C its product mostly falls back, so its rate of crossing is an upper limit on its decomposing by this path.", "In C₆H₁₃F₃NSi* → CH₃* + C₅H₁₀F₃NSi* nothing was followed to the gas. Its products lie where the path ended, which may be far above their lowest places. So the molecule may decompose nearly as fast as it crosses that top."]}}}, "SiO₂": {"form": "a layer of SiC₅H₁₀F₃ from SiMe₂(C₂H₄CF₃)(NMe₂), held by Si–O bonds, in place of some of the face's H (SiMe₂(C₂H₄CF₃)(NMe₂) + H* → SiC₅H₁₀F₃* + C₂H₇N)", "molecules_in_the_cell": 3, "molecules_per_nm2": 2.1, "height_Å": 4.1, "bonds_to_the_face": {"Si–O": {"for_each_molecule": 1.0, "mean_Å": 1.67}}, "share_of_the_face_hidden_from_above": 0.83, "widest_opening_from_above_Å": 3.3, "widest_opening_with_one_missing_Å": 5.6, "face's_protons_left_in_the_cell": {"O–H": 3}, "energy_of_adding_the_first_eV": {"r²SCAN+rVV10": -1.22, "rev-vdW-DF2": -1.13, "optB88-vdW": -1.36, "HSE06-D3(BJ)": -1.28, "ωB97M-V": -1.24, "spread": "0.23 eV (19%)"}, "loss_by_heat": {"equation": "C₅H₁₀F₃OSi* + H* → C₅H₁₁F₃OSi", "reaction_energy_with_the_by_product_in_the_gas_eV": {"r²SCAN+rVV10": 2.99, "rev-vdW-DF2": 2.67, "optB88-vdW": 3.17, "HSE06-D3(BJ)": 2.9, "ωB97M-V": 3.04, "spread": "0.50 eV (17%)"}, "vibrations": "calculated", "log10_rate_per_molecule_per_second": {"r²SCAN+rVV10": [-14.8, -8.3, -3.9], "rev-vdW-DF2": [-11.1, -5.3, -1.4], "optB88-vdW": [-17.0, -10.0, -5.3], "HSE06-D3(BJ)": [-13.8, -7.5, -3.2], "ωB97M-V": [-15.5, -8.8, -4.3], "spread": [5.9, 4.7, 3.9]}, "notes_on_the_results": {"doubts": ["Its energy rises all the way to its products, with no transition state."]}}}}, "precursor_on_a_full_layer": {"W(110)": {"note": "These take the layer as given, though r²SCAN+rVV10 doesn't show it to stay at 150 or 250 or 350 °C.", "cell": "1.48 nm², with 140 atoms in the slab and its layer, 2×2 k-points and a cutoff of 570 eV", "doubts": ["Some of these results are doubtful; see the notes after them."], "not_searched": ["No further reaction was searched, since in the learned potential the precursor reacts freely with the face itself."], "whole_molecule": {"held_by": "bonding of its Hf to the face's W and bonding of its Cl to the face's W", "shortest_distances_Å": {"its Cl to the face's W": 2.57, "its Hf to the face's W": 2.82}, "height_of_its_Hf_above_the_undisturbed_layer's_highest_heavy_atom_Å": -4.5, "bader_charge_of_the_bound_molecule_e": -0.65, "binding_energy_eV": {"r²SCAN+rVV10": -1.91, "rev-vdW-DF2": -1.57, "optB88-vdW": -1.62, "spread": "0.34 eV (18%)"}, "vibrations": "estimated", "desorption": {"log10_prefactor_per_second_at_250_C": 18.3, "log10_rate_constant_per_second": {"r²SCAN+rVV10": [-3.7, 0.5, 3.4], "rev-vdW-DF2": [0.3, 3.8, 6.1], "optB88-vdW": [-0.3, 3.3, 5.7], "spread": [4.0, 3.3, 2.7]}}}, "fastest_reaction_by_r²SCAN+rVV10_at_250_C": {"equation": "HfCl₄ → HfCl₃* + Cl*", "doubts": ["Some of these results are doubtful; see the notes after them."], "sort": "scission of its Hf–Cl bond", "lengths_at_its_top_Å": {"Hf–Cl, parting": 2.79}, "barrier_eV": {"r²SCAN+rVV10": 0.07, "rev-vdW-DF2": 0.11, "optB88-vdW": 0.16, "spread": "0.09 eV"}, "top_eV": {"r²SCAN+rVV10": -1.84, "rev-vdW-DF2": -1.46, "optB88-vdW": -1.46, "spread": "0.38 eV (21%)"}, "reaction_energy_eV": {"r²SCAN+rVV10": -1.95, "rev-vdW-DF2": -1.59, "optB88-vdW": -1.59, "spread": "0.36 eV (18%)"}, "vibrations": "from the clean face and estimated", "log10_prefactor_per_second_at_250_C": 13.1, "notes_on_the_results": {"doubts": ["By r²SCAN+rVV10 at 250 °C its product mostly falls back, so its rate rests on the assumed further step, and would be higher if that is quicker.", "The search moved inhibitors by up to 1.8 Å across the face, and the energies include that. No barrier to those moves was calculated, so the layer may block more than this shows."]}}, "log10_rate_of_the_fastest_reaction_per_site_per_second": {"r²SCAN+rVV10": [0.5, 0.5, 0.4], "rev-vdW-DF2": [0.2, 0.1, -1.7], "optB88-vdW": [-0.4, -0.3, -1.7], "spread": [0.9, 0.8, 2.1]}, "notes_on_the_results": {"doubts": ["The search moved inhibitors by up to 1.8 Å across the face, and the energies include that. No barrier to those moves was calculated, so the layer may block more than this shows."]}}, "SiO₂": {"cell": "1.45 nm², with 155 atoms in the slab and its layer, 1×1 k-points and a cutoff of 570 eV", "whole_molecule": {"held_by": "bonding of its Hf to the face's O", "shortest_distances_Å": {"its Hf to the face's O": 2.38}, "height_of_its_Hf_above_the_undisturbed_layer's_highest_heavy_atom_Å": -2.2, "bader_charge_of_the_bound_molecule_e": 0.0, "binding_energy_eV": {"r²SCAN+rVV10": -0.69, "rev-vdW-DF2": -0.41, "optB88-vdW": -0.74, "HSE06-D3(BJ)": -0.63, "ωB97M-V": -0.82, "spread": "0.41 eV (59%)"}, "vibrations": "estimated", "desorption": {"log10_prefactor_per_second_at_250_C": 17.3, "log10_rate_constant_per_second": {"r²SCAN+rVV10": [9.2, 10.8, 11.8], "rev-vdW-DF2": [12.5, "at once", "at once"], "optB88-vdW": [8.6, 10.3, 11.4], "HSE06-D3(BJ)": [9.9, 11.3, 12.3], "ωB97M-V": [7.6, 9.5, 10.7], "spread": [4.9, null, null]}}}, "fastest_reaction_by_r²SCAN+rVV10_at_250_C": {"equation": "O–H* + HfCl₄ → O–HfCl₃* + HCl", "sort": "exchange of its Cl with the face's O–H", "lengths_at_its_top_Å": {"O–H, parting": 1.57, "H–Cl, forming": 1.37, "Hf–O, forming": 2.05}, "barrier_eV": {"r²SCAN+rVV10": 0.87, "rev-vdW-DF2": 0.83, "optB88-vdW": 0.83, "HSE06-D3(BJ)": 0.91, "ωB97M-V": 0.95, "spread": "0.12 eV (14%)"}, "top_eV": {"r²SCAN+rVV10": 0.19, "rev-vdW-DF2": 0.41, "optB88-vdW": 0.09, "HSE06-D3(BJ)": 0.29, "ωB97M-V": 0.13, "spread": "0.32 eV (168%)"}, "desorption_barrier_of_the_by_product_eV": {"r²SCAN+rVV10": 0.26, "rev-vdW-DF2": 0.12, "optB88-vdW": 0.2, "HSE06-D3(BJ)": 0.13, "ωB97M-V": 0.21, "spread": "0.14 eV (54%)"}, "vibrations": "calculated and from the clean face and estimated", "log10_prefactor_per_second_at_250_C": 13.1}, "log10_rate_of_the_fastest_reaction_per_site_per_second": {"r²SCAN+rVV10": [-2.2, -1.9, -1.6], "rev-vdW-DF2": [-4.9, -4.1, -3.4], "optB88-vdW": [-1.1, -1.0, -0.8], "HSE06-D3(BJ)": [-3.4, -2.8, -2.4], "ωB97M-V": [-1.6, -1.3, -1.2], "spread": [3.8, 3.1, 2.6]}, "other_reactions": [{"equation": "O–[C₅H₁₀F₃Si]* + HfCl₄ → O–HfCl₃* + [C₅H₁₀F₃Si]Cl, where the inhibitor's group is in square brackets", "r²SCAN+rVV10": {"top_eV": 1.27}}]}}, "precursor_on_a_layer_with_one_molecule_missing": {"W(110)": {"note": "These take the layer as given, though r²SCAN+rVV10 doesn't show it to stay at 150 or 250 or 350 °C.", "cell": "1.48 nm², with 112 atoms in the slab and its layer, 2×2 k-points and a cutoff of 570 eV", "not_searched": ["No further reaction was searched, since in the learned potential the precursor reacts freely with the face itself."], "whole_molecule": {"held_by": "bonding of its Hf to the face's W and bonding of its Cl to the face's W", "shortest_distances_Å": {"its Cl to the face's W": 2.52, "its Hf to the face's W": 2.75}, "height_of_its_Hf_above_the_undisturbed_layer's_highest_heavy_atom_Å": -2.5, "bader_charge_of_the_bound_molecule_e": -0.77, "binding_energy_eV": {"r²SCAN+rVV10": -2.97, "rev-vdW-DF2": -2.58, "optB88-vdW": -2.63, "spread": "0.39 eV (13%)"}, "vibrations": "estimated", "desorption": {"log10_prefactor_per_second_at_250_C": 18.3, "log10_rate_constant_per_second": {"r²SCAN+rVV10": [-16.4, -9.7, -5.2], "rev-vdW-DF2": [-11.7, -6.0, -2.1], "optB88-vdW": [-12.3, -6.4, -2.5], "spread": [4.7, 3.7, 3.1]}}}, "fastest_reaction_by_r²SCAN+rVV10_at_250_C": {"equation": "HfCl₄ → its products* (Hf–Cl parted)", "doubts": ["Some of these results are doubtful; see the notes after them."], "sort": "the reaction of a pose as DFT relaxed it", "reaction_energy_eV": {"r²SCAN+rVV10": -3.04, "rev-vdW-DF2": -2.69, "optB88-vdW": -2.67, "spread": "0.37 eV (12%)"}, "vibrations": "estimated", "notes_on_the_results": {"doubts": ["No barrier was found on the path to its product, so its rate is an upper limit.", "That nothing hinders its way from the gas is the learned potential's finding alone."]}}, "log10_rate_of_the_fastest_reaction_per_site_per_second": {"r²SCAN+rVV10": [4.2, 4.1, 4.1], "rev-vdW-DF2": [4.2, 4.1, 4.1], "optB88-vdW": [4.2, 4.1, 4.1], "spread": [0.0, 0.0, 0.0]}, "other_reactions": [{"equation": "HfCl₄ → HfCl₃* + Cl*", "r²SCAN+rVV10": {"top_eV": -2.75, "reaction_energy_eV": -3.13}, "notes_on_the_results": {"doubts": ["At 250 °C its product mostly falls back."]}}]}, "SiO₂": {"cell": "1.45 nm², with 137 atoms in the slab and its layer, 1×1 k-points and a cutoff of 570 eV", "whole_molecule": {"held_by": "bonding of its Hf to the face's O", "shortest_distances_Å": {"its Hf to the face's O": 2.38}, "height_of_its_Hf_above_the_undisturbed_layer's_highest_heavy_atom_Å": -2.8, "bader_charge_of_the_bound_molecule_e": -0.02, "binding_energy_eV": {"r²SCAN+rVV10": -0.92, "rev-vdW-DF2": -0.71, "optB88-vdW": -1.0, "HSE06-D3(BJ)": -0.99, "ωB97M-V": -1.01, "spread": "0.30 eV (33%)"}, "vibrations": "estimated", "desorption": {"log10_prefactor_per_second_at_250_C": 17.8, "log10_rate_constant_per_second": {"r²SCAN+rVV10": [6.7, 8.8, 10.3], "rev-vdW-DF2": [9.2, 10.8, 11.9], "optB88-vdW": [5.8, 8.1, 9.6], "HSE06-D3(BJ)": [5.8, 8.1, 9.7], "ωB97M-V": [5.6, 7.9, 9.5], "spread": [3.6, 2.9, 2.4]}}}, "fastest_reaction_by_r²SCAN+rVV10_at_250_C": {"equation": "O–H* + HfCl₄ → O–HfCl₃* + HCl", "sort": "exchange of its Cl with the face's O–H", "lengths_at_its_top_Å": {"O–H, parting": 1.38, "H–Cl, forming": 1.44, "Hf–O, forming": 2.04}, "barrier_eV": {"r²SCAN+rVV10": 0.62, "rev-vdW-DF2": 0.53, "optB88-vdW": 0.55, "HSE06-D3(BJ)": 0.62, "ωB97M-V": 0.76, "spread": "0.23 eV (37%)"}, "top_eV": {"r²SCAN+rVV10": -0.3, "rev-vdW-DF2": -0.18, "optB88-vdW": -0.44, "HSE06-D3(BJ)": -0.37, "ωB97M-V": -0.26, "spread": "0.26 eV (87%)"}, "reaction_energy_with_the_by_product_in_the_gas_eV": {"r²SCAN+rVV10": -0.21, "rev-vdW-DF2": -0.18, "optB88-vdW": -0.38, "HSE06-D3(BJ)": -0.35, "ωB97M-V": -0.3, "spread": "0.20 eV (95%)"}, "desorption_barrier_of_the_by_product_eV": {"r²SCAN+rVV10": 0.43, "rev-vdW-DF2": 0.35, "optB88-vdW": 0.44, "HSE06-D3(BJ)": 0.39, "ωB97M-V": 0.41, "spread": "0.09 eV (21%)"}, "vibrations": "calculated and from the clean face and estimated", "log10_prefactor_per_second_at_250_C": 13.1}, "log10_rate_of_the_fastest_reaction_per_site_per_second": {"r²SCAN+rVV10": [3.2, 2.5, 2.0], "rev-vdW-DF2": [1.9, 1.4, 1.0], "optB88-vdW": [4.1, 3.7, 3.1], "HSE06-D3(BJ)": [3.9, 3.2, 2.6], "ωB97M-V": [2.8, 2.1, 1.6], "spread": [2.2, 2.3, 2.1]}, "other_reactions": [{"equation": "O–[C₅H₁₀F₃Si]* + HfCl₄ → O–HfCl₃* + [C₅H₁₀F₃Si]Cl, where the inhibitor's group is in square brackets", "r²SCAN+rVV10": {"top_eV": 0.39, "reaction_energy_with_the_by_product_in_the_gas_eV": -0.09}}]}}, "comparison": {"about": "These are calculated steps on ideal slabs, and no forecast of whether or where a film grows, even where the methods agree. A rule that we built on such steps called 22 of 50 published cases of selective deposition rightly (44%), where always saying “no selectivity” gets 25. What follows comes from the same states as the rates above. The precursor's uptake is how often an empty site gains it for at least a second. Where the bound molecule stays that long, every collision is assumed to count, less any that a calculated saddle before that state turns back. Otherwise it's the collisions times the chance of its likeliest reaction that leaves its central atom there. It has a range where a product can fall back or carry that atom off, or where the whole molecule, if it ignored its neighbours, would fill most sites but leaves within a second, as the further step that uses that state up takes a second or no time. Where r²SCAN+rVV10 has a by-product leave within that second, its calculated exit is the further step, and gives no range. By our own criterion the inhibitor stays where a lone molecule takes the layer's form within 100 s at 100 Pa, and then can't return to the gas within a second. A form that loses an H to a metal, or an acidic one to a bare metallic nitride's N or a metal's adsorbed O (whose hop to the metal is assumed), stays instead unless it's over 0.2 eV uphill in free energy, with that H adsorbed or gone as H₂ at 0.1 Pa, and always where we lack the H's energy. The layer is then taken to be complete, unless heat removes one of its molecules, or takes one over the top of a scission on a metal (other than a β hydrogen's), within a second, which may only thin it, and the precursor then has no rate. Nor has it where a form that wouldn't last crosses such a top, or loses one of two fragments other than H, sooner than it returns to the gas. Otherwise, where no form stays the surface is taken to be clean, though a few molecules may still break there, and where only another form does, whose layer wasn't calculated, the precursor has no rate. A layer is full by our own cut-off on what a further molecule gains, and a missing molecule's site is as it was before the inhibitor came. Further bonds, cross-links and reactions of a molecule's leftover ligands are left out, and only a few sorts of loss were searched. A form that has given off a by-product is assumed not to return, though on a hydroxylated oxide it might, by taking a neighbouring OH's proton.", "the_inhibitor's_fate": {"W(110)": {"note": "These leave out a possible way of decomposing, which wasn't searched.", "r²SCAN+rVV10": ["thins or decomposes", "thins or decomposes", "thins or decomposes"], "rev-vdW-DF2": ["thins or decomposes", "thins or decomposes", "thins or decomposes"], "optB88-vdW": ["thins or decomposes", "thins or decomposes", "thins or decomposes"]}, "SiO₂": {"r²SCAN+rVV10": ["stays", "stays", "stays"], "rev-vdW-DF2": ["stays", "stays", "stays"], "optB88-vdW": ["stays", "stays", "stays"], "HSE06-D3(BJ)": ["stays", "stays", "stays"], "ωB97M-V": ["stays", "stays", "stays"]}}, "log10_of_the_precursor's_uptake_on_W(110)_over_that_on_SiO₂": {"without the inhibitor": {"r²SCAN+rVV10": [0.0, 0.0, 0.0], "rev-vdW-DF2": [0.1, 0.4, 1.0], "optB88-vdW": [0.0, 0.0, 0.1], "spread": [0.1, 0.4, 1.0]}}, "at_250_C": {"the inhibitor": "By r²SCAN+rVV10, on W(110) the inhibitor thins or decomposes, and on SiO₂ it stays. On W(110) heat breaks up a better-held molecule of the layer in very roughly 10^-4 s (C₆H₁₃F₃NSi* → CH₃* + C₅H₁₀F₃NSi*, +0.7 eV), though its fragments may rejoin. What that leaves can differ from the calculated gap. On W(110) the layer's form comes from a reaction in which its Si–C bond parts, but a lone molecule mostly reacts by scission of one of its C–H bonds, from which no way to that form was calculated. On SiO₂ one more molecule would still lower the free energy, by about 0.7 eV, so a real layer may be denser, and may block better. On SiO₂ no rate is given for the layer's loss by H₂O.", "without the inhibitor": "By r²SCAN+rVV10, on W(110) the precursor binds by 3.1 eV and stays, and is assumed to be taken up at every collision, which is an upper limit, as any barrier on its way in is left out. On SiO₂ the precursor is taken up by reacting (O–H* + HfCl₄ → O–HfCl₃* + HCl), at about 10^4 s⁻¹. Its calculated uptake is within tenfold on the two by all 3 methods. It's over 1 s⁻¹ on both by all 3 methods."}}}